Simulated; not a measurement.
{"formula": "BaAu10Sb", "space_group": "Pmmm", "property": "Mössbauer parameters", "of": {"nucleus": "197Au"}, "method": {"name": "r²SCAN", "program": "dft", "known_error": "Those of linear gold(I) were 11 to 38% too small, and those of square-planar gold(III) up to 1.9 mm/s off, most of all where the measured one is near zero."}, "notes": ["Spin–orbit coupling is left out, which can move the gradients at and beside Au and Sb. In our tests it moved some heavy elements' by next to nothing, and Bi's in Bi₂Se₃ by over half.", "Where the asymmetry is near 1, the signs and Vzz's axis say little."], "values": {"sites": {"Au1": {"isomer_shift_mm_per_s": null, "quadrupole_splitting_mm_per_s": 2.05, "Vzz_1e21_V_per_m2": 17.5, "asymmetry": 0.82, "Vzz_axis": "along b"}, "Au2": {"isomer_shift_mm_per_s": null, "quadrupole_splitting_mm_per_s": -3.23, "Vzz_1e21_V_per_m2": -28.8, "asymmetry": 0.6, "Vzz_axis": "along c"}, "Au3": {"isomer_shift_mm_per_s": null, "quadrupole_splitting_mm_per_s": -2.33, "Vzz_1e21_V_per_m2": -21.7, "asymmetry": 0.25, "Vzz_axis": "along a"}, "Au4": {"isomer_shift_mm_per_s": null, "quadrupole_splitting_mm_per_s": -2.53, "Vzz_1e21_V_per_m2": -23.8, "asymmetry": 0.03, "Vzz_axis": "along a"}, "Au5": {"isomer_shift_mm_per_s": null, "quadrupole_splitting_mm_per_s": 2.66, "Vzz_1e21_V_per_m2": 22.0, "asymmetry": 0.95, "Vzz_axis": "at 86° to its shortest bond (to Au)"}}}, "structure": {"cell": {"a": 4.63, "b": 5.664, "c": 9.775}, "sites": [["Ba", "1a", 0, 0, 0], ["Au", "1d", 0.5, 0, 0.5], ["Au", "1f", 0.5, 0.5, 0], ["Au", "2q", 0, 0, 0.3446], ["Au", "2r", 0, 0.5, 0.1925], ["Au", "4v", 0.5, 0.2457, 0.247], ["Sb", "1g", 0, 0.5, 0.5]], "relaxed_in": "r²SCAN", "starting_structure": "a calculated one from the Alexandria database"}, "ground_state": {"method": "r²SCAN", "program": "dft", "energy_above_hull_meV_per_atom": 82, "magnetic_order": "none"}, "notes_on_the_results": {"notes": ["The parameters are for atoms at rest. Velocities are for the γ ray of 77.3 keV. The splitting has the sign of eQVzz, for the ground level's tabulated quadrupole moment Q of +547 mb (Stone, IAEA, INDC(NDS)-0833, 2021). A site's number counts its element's sites in the structure's order.", "At Au1 the isomer shift comes out as 0.00 mm/s.", "At Au2 the isomer shift comes out as +1.19 mm/s.", "At Au3 the isomer shift comes out as +0.52 mm/s.", "At Au4 the isomer shift comes out as +1.47 mm/s.", "At Au5 the isomer shift comes out as +0.78 mm/s.", "By Löwdin's projections in the DFT code, Au2's d orbitals hold 9.74 electrons, and dxy + dx²−y² − (dxz + dyz)/2 − dz² is +0.03, with z along the axis of Vzz; Au4's d orbitals hold 9.73 electrons, and dxy + dx²−y² − (dxz + dyz)/2 − dz² is +0.01, with z along the axis of Vzz; Au5's d orbitals hold 9.74 electrons, and dxy + dx²−y² − (dxz + dyz)/2 − dz² is −0.04, with z along the axis of Vzz. These counts move charge from anions to cations, so they compare only between sites with like neighbours, and to about 0.03 electron. A positive imbalance makes Vzz more positive, but uneven p orbitals, which aren't counted, often outweigh it.", "The isomer shift is against a source in Pt, from the density at the nucleus by a straight line that is fitted to the measured shifts of 12 sites. It misses those by nearly a fifth of their range, so the shift isn't given as a value."]}, "run_times": {"this_property": ["r²SCAN single point with electric field gradients (12 atoms, 770 k-points): 93 s on 4 vCPUs (Intel Xeon).", "r²SCAN single point with electric field gradients on a coarser k-mesh as a check (12 atoms, 360 k-points): 27 s on 4 vCPUs (Intel Xeon).", "r²SCAN single point (12 atoms, 360 k-points): 31 s on 16 vCPUs (Intel Xeon).", "Together these used 16 vCPU-minutes."]}}